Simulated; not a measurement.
{"formula": "CsCuPaTe3", "space_group": "Cmcm", "property": "electric field gradients and quadrupole couplings", "method": {"name": "r²SCAN+rVV10", "program": "dft", "known_error": "In our tests on 74 crystals, none a known magnet or with a U, 83 quadrupole couplings lay typically 10% from the measured ones, but small ones can be far off, and in four salts with nearly degenerate d orbitals Fe's Mössbauer splittings were mostly 1.6 to 3 times too large."}, "notes": ["The gradients are for atoms at rest. Vzz is the tensor's principal value of largest size. A coupling is the size of eQVzz/h, for the isotope's tabulated quadrupole moment Q (Stone, IAEA, INDC(NDS)-0833, 2021). A site's number counts its element's sites in the structure's order.", "Spin–orbit coupling is left out, which can move the gradients at and beside Pa and Te. In our tests it moved some heavy elements' by next to nothing, and Bi's in Bi₂Se₃ by over half.", "The gradients are those of the magnetic state, whose order, uneven filling of the orbitals or slight distortion can give a site a gradient or an asymmetry that the structure's symmetry forbids. Where it makes a site's atoms differ, the largest is given. An NQR line leaves out the hyperfine field of that order, which would split it.", "The remaining notes are on the crystal's structure and ground state.", "Few compounds of Pa have been made, so a missing competing phase is likelier than usual.", "A partly filled 5f shell has several states in r²SCAN, and a calculation can end in one that is up to 0.1 eV per atom above the lowest, with another gap and another ranking of the magnetic orders.", "With moments on an open 5f shell, the gap in r²SCAN+rVV10 was typically one to two thirds of HSE06's in our tests, both without spin–orbit coupling, which may narrow them.", "With spin–orbit coupling a gap in r²SCAN+rVV10 is usually too narrow, so it needn't be nearer the real one than the gap without.", "r²SCAN+rVV10 can choose the wrong magnetic order, or give one to a crystal that really has none."], "caution": "Some of these results are doubtful; see the notes after them.", "structure": {"cell": {"a": 4.392, "b": 16.687, "c": 11.513}, "sites": [["Cs", "4c", 0, 0.2577, 0.25], ["Cu", "4c", 0, 0.5333, 0.25], ["Pa", "4a", 0, 0, 0], ["Te", "4c", 0, 0.9412, 0.25], ["Te", "8f", 0, 0.377, 0.5623]], "relaxed_in": "r²SCAN+rVV10", "starting_structure": "a calculated one from the Open Quantum Materials Database"}, "values": {"sites": {"Cs": {"Vzz_1e21_V_per_m2": 3.79, "asymmetry": 0.9, "isotope": "133Cs", "quadrupole_coupling_size_MHz": 0.314, "highest_NQR_line_MHz": 0.062}, "Cu": {"Vzz_1e21_V_per_m2": -0.44, "asymmetry": 0.46, "Vzz_axis": "along a", "isotope": "63Cu", "quadrupole_coupling_size_MHz": 2.36, "highest_NQR_line_MHz": 1.22}, "Pa": {"Vzz_1e21_V_per_m2": null}, "Te1": {"Vzz_1e21_V_per_m2": 13.7, "asymmetry": 0.65}, "Te2": {"Vzz_1e21_V_per_m2": 15.1, "asymmetry": 0.02}}}, "ground_state": {"method": "r²SCAN+rVV10", "program": "dft", "energy_above_hull_meV_per_atom": 0, "magnetic_order": "antiferromagnetic"}, "notes_on_the_results": {"notes": ["In 10²¹ V/m², Vzz comes out as −1.86 (asymmetry 0.76) at Pa. That isn't given as a value, since the f shell may be partly filled, and this calculation can't be relied on for which of its orbitals are filled.", "By Löwdin's projections, Cu's d orbitals hold 9.80 electrons, and dxy + dx²−y² − (dxz + dyz)/2 − dz² is −0.02, with z along the axis of Vzz. These counts move charge from anions to cations, so they compare only between sites with like neighbours, and to about 0.03 electron. A positive imbalance makes Vzz more positive, but uneven p orbitals, which aren't counted, often outweigh it.", "Where the asymmetry is near 1, Vzz's sign and axis say little.", "The remaining notes are on the crystal's structure and ground state.", "The ground state's moments on protactinium are the spins alone, without the orbital moments that spin–orbit coupling brings. The real moments on protactinium, and their order, may be quite different, or they may vanish.", "The ground state's band edges weren't searched for again with spin–orbit coupling, so its gap with that may be too wide."]}, "run_times": {"this_property": ["r²SCAN+rVV10 single point with electric field gradients (24 atoms, 60 k-points, spin-polarised): 9.7 min on 16 vCPUs (AMD EPYC).", "r²SCAN+rVV10 single point (24 atoms, 60 k-points, spin-polarised): 12 min on 16 vCPUs (Intel Xeon).", "Together these used 5.8 vCPU-hours."]}}